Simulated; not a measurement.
{"formula": "ZrV3O9", "space_group": "Cc", "property": "dielectric response", "method": {"name": "r²SCAN+U (U = 1 eV on V) finite displacements for the vibrations and the Born charges, by forces and Berry phases, and HSE06 perturbation theory for the electronic permittivity, at 0 K, in its magnetic order", "program": "dft", "known_error": "In our tests of this method on magnetic insulators in which HSE06 gave a value, most of them with a U, the electronic permittivity was typically 5% from the measured one (12 crystals, whose mean errors reached 10%), and the static one typically 7% (15, many measured at room temperature, whose mean errors reached 21%)."}, "notes": ["Perturbation theory here doesn't take r²SCAN with spin, so the electronic permittivity is HSE06's, on the same structure.", "The indices and the reflectance, at normal incidence, hold well below the gap and above the vibrations, and the polarisability is by Clausius and Mossotti's relation. A single permittivity is a mean over directions, and the single index and the reflectance follow from the mean electronic permittivity. The principal indices are listed lowest first, and the birefringence is their spread.", "Tensors have x along a and y in the plane of a and b, and a Born tensor is that of the atom at its site's listed position, with a row for each direction of the field. An element's sites are numbered in the structure's order.", "The listed frequencies are harmonic, at Γ and transverse, with each degenerate set given once. Stability away from Γ wasn't calculated.", "The static permittivity is for a cell that keeps its shape, so it leaves out any part from a piezoelectric strain.", "The remaining notes are on the crystal's structure and ground state.", "r²SCAN+U can choose the wrong magnetic order, or give one to a crystal that really has none.", "A U can give moments to a compound with one d electron that really has none, as it does the metal SrVO₃, and VO₂, whose ions really pair."], "caution": "Some of these results are doubtful; see the notes after them.", "values": {"static_permittivity": 14.9, "electronic_permittivity": 3.93, "ionic_permittivity": 11.0, "refractive_index": 1.98, "principal_refractive_indices": [1.948, 1.991, 2.007], "birefringence": 0.059, "reflectance_below_the_gap": 0.108, "electronic_polarisability_Å3_per_formula_unit": 26.1, "static_permittivity_tensor": [[14.0, 0, -0.1], [0, 15.3, 0], [-0.1, 0, 15.5]], "electronic_permittivity_tensor": [[3.8, 0, 0.03], [0, 3.97, 0], [0.03, 0, 4.02]], "born_charges_e": [{"site": "Zr", "mean": 7.67, "tensor": [[7.78, 0.6, -1.62], [-1.68, 7.8, -1.67], [2.69, 1.8, 7.42]]}, {"site": "V1", "mean": 3.44, "tensor": [[4.44, 0.12, -0.04], [0.71, 3.05, -1.95], [-1.56, -1.22, 2.83]]}, {"site": "V2", "mean": 5.2, "tensor": [[4.63, -0.23, 0.79], [0.96, 6.23, 0.25], [-0.83, -0.24, 4.73]]}, {"site": "V3", "mean": 4.21, "tensor": [[4.53, 1.05, -0.08], [-0.37, 4.26, 1.07], [-1.55, -0.4, 3.83]]}, {"site": "O1", "mean": -2.55, "tensor": [[-4.95, -1.44, 1.75], [-1.66, -1.58, 0.95], [0.35, 0.08, -1.11]]}, {"site": "O2", "mean": -2.69, "tensor": [[-0.9, -0.19, -0.03], [0.18, -2.77, -1.92], [0.37, -3.26, -4.41]]}, {"site": "O3", "mean": -2.76, "tensor": [[-2.07, 1.18, -1.24], [2.62, -3.37, 3.06], [-1.81, 1.6, -2.84]]}, {"site": "O4", "mean": -1.75, "tensor": [[-2.05, 1.56, 0.45], [1.6, -2.36, -0.51], [1.31, -1.32, -0.85]]}, {"site": "O5", "mean": -0.73, "tensor": [[-0.87, 0.18, -0.73], [-0.21, -0.51, -0.52], [-0.04, 0.3, -0.81]]}, {"site": "O6", "mean": -2.42, "tensor": [[-2.72, -2.5, 0.73], [-2.52, -3.51, 0.62], [2.09, 2.37, -1.03]]}, {"site": "O7", "mean": -2.77, "tensor": [[-2.29, -1.62, -1.52], [-2.07, -3.48, -2.77], [-1.62, -1.67, -2.55]]}, {"site": "O8", "mean": -2.5, "tensor": [[-0.85, 0.16, 0.09], [-0.02, -2.29, 1.57], [0.51, 3.1, -4.36]]}, {"site": "O9", "mean": -2.34, "tensor": [[-4.68, 0.94, 1.47], [1.74, -1.47, -0.92], [0.1, 0.07, -0.86]]}], "infrared_active_frequencies_cm-1": [51, 60, 67, 72, 78, 81, 94, 112, 113, 121, 130, 143, 144, 146, 155, 167, 169, 175, 192, 195, 199, 209, 222, 223, 227, 231, 240, 248, 251, 260, 269, 279, 283, 288, 301, 304, 307, 310, 320, 322, 329, 342, 347, 356, 360, 364, 368, 369, 370, 380, 424, 446, 451, 463, 470, 536, 551, 722, 725, 746, 748, 758, 773, 789, 791, 792, 808, 815, 820, 821, 901, 909, 941, 993, 1018], "permittivity_that_each_adds": [0.19, 0.01, 0.27, 0.01, 0.13, 0.25, 0.37, 0.04, 0.57, 0.14, 0.1, 0.24, 0.0, 0.03, 0.11, 0.03, 0.0, 0.01, 0.31, 0.57, 0.39, 0.06, 0.68, 0.01, 1.0, 0.2, 0.01, 0.0, 0.2, 0.78, 0.04, 0.09, 0.01, 0.04, 0.21, 0.04, 0.0, 0.16, 0.0, 0.02, 0.22, 0.06, 0.02, 0.06, 0.21, 0.04, 0.11, 0.19, 0.17, 0.01, 0.01, 0.14, 0.01, 0.04, 0.01, 0.04, 0.02, 0.36, 0.13, 0.35, 0.28, 0.16, 0.05, 0.2, 0.28, 0.08, 0.1, 0.15, 0.09, 0.08, 0.0, 0.01, 0.0, 0.0, 0.0], "other_optical_frequencies_cm-1": [], "highest_polar_longitudinal_frequency_cm-1": 1018}, "structure": {"cell": {"a": 14.614, "b": 7.177, "c": 10.494, "beta": 126.59}, "sites": [["Zr", "4a", 0, 0.2435, 0], ["V", "4a", 0.129, 0.4064, 0.8186], ["V", "4a", 0.2542, 0.0427, 0.7554], ["V", "4a", 0.3637, 0.3983, 0.6741], ["O", "4a", 0.0266, 0.3528, 0.8423], ["O", "4a", 0.0914, 0.4563, 0.1613], ["O", "4a", 0.145, 0.0805, 0.1013], ["O", "4a", 0.2009, 0.1934, 0.822], ["O", "4a", 0.2461, 0.4896, 0.5034], ["O", "4a", 0.3241, 0.1718, 0.6957], ["O", "4a", 0.3489, 0.1059, 0.3998], ["O", "4a", 0.4028, 0.4698, 0.3316], ["O", "4a", 0.4698, 0.3779, 0.655]], "relaxed_in": "r²SCAN+U (U = 1 eV on V)", "starting_structure": "a calculated one from the Alexandria database"}, "ground_state": {"method": "r²SCAN+U", "program": "dft", "energy_above_hull_meV_per_atom": 50, "magnetic_order": "ferromagnetic", "kind_of_order_is_decided_in_this_method": false}, "notes_on_the_results": {"notes": ["Of the 11.0 that the ions add to the mean permittivity, 1.00 comes from the vibration at 227 cm⁻¹ (kinetic energy 47% O, 40% Zr and 14% V). The lowest vibration that adds 0.1 or more is at 51 cm⁻¹ (75% O, 14% Zr and 11% V), and adds 0.19. The polar vibrations' mean frequency, weighted by what each adds and taken over inverse squares, is 160 cm⁻¹.", "The lowest optical vibration's kinetic energy is 75% O, 14% Zr and 11% V, and the highest one's 78% O and 22% V.", "Where the gap without exact exchange is narrow or closed, as it is here, HSE06's electronic permittivity can be far off.", "For comparison, the crystal was relaxed again and calculated wholly in PBEsol, with a U of 2.4 eV on V. Its volume there is 0.9% larger. Its gap on the k-mesh is then 0.49 eV. That gives a mean electronic permittivity of 5.38 and a static one of 17.1, with the lowest vibration at 53 cm⁻¹. That relaxation, and any run in PBEsol with phonons or Berry phases, count in this record's times, but not in its values.", "The remaining notes are on the crystal's structure and ground state.", "The magnetic order is undecided, since the lowest states are too close to rank with confidence."]}, "run_times": {"this_property": ["r²SCAN+U finite-difference Γ-point phonons with their ground state (26 atoms, 96 k-points, spin-polarised): 2.0 h on 16 vCPUs (AMD EPYC).", "r²SCAN+U single point with Berry-phase polarisation, 79 runs (26 atoms, 6×6×6 k-mesh, spin-polarised): 5.9 to 17 min each on 16 vCPUs (AMD EPYC), summing to 13 h.", "HSE06 single point (26 atoms, 24 k-points, spin-polarised): 9.6 min on 16 vCPUs (AMD EPYC).", "HSE06 DFPT permittivity and Born charges with their ground state (26 atoms, 24 k-points, spin-polarised): 2.1 h on 32 vCPUs (AMD EPYC).", "PBEsol+U single point, 2 runs (26 atoms, 24 k-points, spin-polarised): 34 to 36 s each on 4 vCPUs (AMD EPYC).", "PBEsol+U single point, 2 runs (26 atoms, spin-polarised): 41 s (96 k-points) and 80 s (128 k-points) on 16 vCPUs (AMD EPYC).", "PBEsol+U search for the lowest filling of the orbitals (26 atoms, 2×2×2 k-mesh, spin-polarised, light settings): 4.0 min on 4 vCPUs (AMD EPYC).", "PBEsol+U relaxation (26 atoms, 45 k-points, spin-polarised, 9 steps): 68 s on 16 vCPUs (AMD EPYC).", "PBEsol+U single point with band energies, 2 runs (26 atoms, 96 k-points, spin-polarised): 35 s (bands at 10 k-points) and 91 s (bands at 103 k-points) on 16 vCPUs (AMD EPYC).", "PBEsol+U DFPT Γ-point phonons, permittivity and Born charges with their ground state (26 atoms, 96 k-points, further k-points of its own for the field's response, spin-polarised): 15 min on 16 vCPUs (AMD EPYC).", "Together these used 314 vCPU-hours."]}}